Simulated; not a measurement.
{"formula": "Y2TeO6", "space_group": "P2_1/c", "property": "Bader charges", "method": {"name": "r²SCAN, with Bader's analysis of the density", "program": "our DFT code", "known_error": "In our tests on over 100 crystals, our DFT code's and VASP's mean charges of an element differed by 0.01 e in the median, and by about 0.3 e at most, in perchlorates, where our DFT code's match a calculation with all the electrons."}, "notes": ["A Bader charge is not an oxidation state: in a salt it's usually smaller, and in an alloy it also counts how the atoms share the space.", "Our own script averages the atoms' charges, and gives any maximum of the density on a bond between two like atoms of a non-metal or metalloid to those atoms.", "The values leave out spin–orbit coupling.", "The remaining notes are on the crystal's structure and ground state.", "The gap in r²SCAN is typically 20 to 30% too narrow, by our tests."], "structure": {"cell": {"a": 5.454, "b": 5.719, "c": 9.255, "beta": 119.73}, "sites": [["Y", "4e", 0.3061, 0.0703, 0.7651], ["Te", "2a", 0, 0, 0], ["O", "4e", 0.0414, 0.1002, 0.2071], ["O", "4e", 0.2566, 0.7402, 0.1083], ["O", "4e", 0.3293, 0.1784, 0.0471]], "relaxed_in": "r²SCAN", "starting_structure": "a calculated one from the Alexandria database"}, "values": {"mean_charges_e": {"Y": 2.29, "Te": 3.43, "O": -1.34}, "mean_basin_volumes_Å3": {"Y": 12.8, "Te": 8.2, "O": 15.2}}, "ground_state": {"method": "r²SCAN", "program": "our DFT code", "energy_above_hull_meV_per_atom": 67, "magnetic_order": "none"}, "notes_on_the_results": {"notes": ["The remaining notes are on the crystal's structure and ground state.", "The crystal lies 67 meV per atom above another structure of this formula, a measured one (COD 2213598) in space group P2_12_12_1."]}, "run_times": {"this_property": ["Our DFT code, r²SCAN single point with Bader charges (18 atoms, 168 k-points): 15 s on 16 vCPUs (Intel Xeon)."]}}